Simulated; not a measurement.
{"property": "XPS core-level shifts at a defect", "host": "monoclinic ZrO₂", "formula": "ZrO2", "space_group": "P2_1/c", "defect": "Ge on a site of Zr next to an interstitial F", "symbol": "Ge_Zr–F_i(-1)", "charge": -1, "series": ["Core-level shifts of F in monoclinic ZrO₂", "Core-level shifts of Ge in monoclinic ZrO₂", "Core-level shifts of the host's atoms around a guest on a site of Zr next to an interstitial F in monoclinic ZrO₂"], "method": "Every value is calculated by DFT, and not measured, in the plane-wave PAW program VASP 6.6.1. The cell has 144 sites, on a lattice from r²SCAN in our DFT code, with one mean-value k-point, a cutoff of 410 eV, a finer grid for the density than usual and the PAW files F, Ge_d_GW, O and Zr_sv. The start is the lowest state of this charge in an earlier search of many sites, shapes and spins, in r²SCAN and HSE06. Its relaxation is in the meta-GGA r²SCAN, as a closed shell. That state's bonds, charges and core levels are used to choose at most three atoms, within 5.5 Å of the defect. On that structure, r²SCAN, the screened hybrid HSE06 and the GGA PBEsol give each one's binding energy as the difference of two total energies (ΔSCF), without and with a whole core hole. Its electron leaves the cell, the valence electrons relax, and the atoms and the other core electrons are held. The hole has no spin, and there is no spin–orbit coupling. Such an energy holds a constant of the PAW file, so only its shift is given, from a reference in the same supercell. Our own code aligns each cell with the perfect one by its far atoms' core levels, and takes out the potential of a charged defect's images, as Kumagai and Oba's point charges (Phys. Rev. B 89, 195205) in the crystal's calculated static permittivity. Bader charges are from critic2, with the smooth valence density summed in the whole density's basins, so they can differ from all-electron ones. The warm-ups start from neutral atoms' density, which in a charged cell draws a harmless warning from VASP's mixer (BRMIX).", "definitions": "A positive shift is to a higher binding energy. It's that between two peaks of one sample, with one Fermi level, in the limit of few defects. A defect that moves the Fermi level also moves all the peaks together, which isn't counted. A charged defect's own potential is counted, with no screening by free carriers or by a nearby defect of the other sign. The initial-state part is from the Kohn–Sham core level in the ground state, and the screening part is the rest, which is negative where the electrons screen the hole better than at the reference. The final state is the one that an SCF with a closed shell reached, and there are no satellites, widths or intensities. Few atoms lie beside a dilute defect, so a shift doesn't show that its peak could be seen. A small v is a vacancy.", "lab_check": "This method missed its lab check, whose mark was a mean miss of 25%. On 36 shifts of a host's atom with one or two known bonds changed, r²SCAN's mean miss was 0.63 eV, or 56% of the measured shifts' mean size (59% in HSE06 and 52% in PBEsol). Of the 34 that were measured at 0.3 eV or more, it gave 33 the right sign and 1 almost no shift, but it gave the smaller shift of Si–H in silicon the wrong sign. All are lines of O, C, Si, Ge or As, so no metal's line was checked, and none was measured at a lone defect in a bulk crystal. They are of the same bond at a surface, at an interface or in a film, where its strain, screening and charge differ. Our shift was too large in 13 of the 14 where our defect was charged (mostly O–H), and too small in 15 of the 22 where it was neutral. On 6 shifts between two forms of a guest, mostly in heavily doped or implanted samples, r²SCAN's mean miss was 2.55 eV (89%), with every sign right. Most of that miss is from two shifts in SiO₂ between forms of opposite charge, which it made about 2.5 times too large.", "known_error": "In our tests in r²SCAN, a cell about twice as large moved 35 shifts at 16 charged defects by a mean 0.02 eV (1.5% of their mean size) and at most 0.08, and 12 shifts at 6 neutral ones by a mean 0.04 eV (6%) and at most 0.15, at a deep defect in silicon. A cutoff of 600 eV with harder PAW files for the light elements moved 20 shifts by a mean 0.01 eV (0.7%). Like atoms' core levels in the perfect cells differ by up to 0.04 eV, and mostly by under 0.01, so a shift of under 0.1 eV means little. Searching 61 defects again, with three times the random moves, found a lower state at 7 of their 183 stable charges (4%).", "lines": [{"line": "F 1s", "atom": "F2", "which": "the defect's own F", "neighbours_in_r²SCAN": "3 Zr at 2.17 to 2.45 Å, 7 O at 2.39 to 2.77 Å and 1 Ge at 2.71 Å", "Bader_charge_in_r²SCAN_e": -0.8, "against": "the line of F_O(+1) in the same crystal", "shift_eV": {"r²SCAN": -1.65, "HSE06": -1.72, "PBEsol": -1.57}, "agreement_between_methods": "The three methods agree on the sign. They span 0.15 eV, or 9% of their mean size.", "parts_in_r²SCAN_eV": {"initial_state": -1.51, "screening": -0.14}, "alignment_and_images_included_in_r²SCAN_eV": -0.36, "reference_sites_in_r²SCAN": [{"neighbours": "3 Zr at 2.17 to 2.30 Å and 6 O at 2.50 to 2.80 Å", "Bader_charge_e": -0.81}]}, {"line": "Ge 2p", "atom": "Ge3", "which": "the defect's own Ge", "neighbours_in_r²SCAN": "5 O at 1.81 to 2.28 Å", "Bader_charge_in_r²SCAN_e": 2.45, "against": "the line of Ge_Zr(0) in the same crystal", "shift_eV": {"r²SCAN": 0.14, "HSE06": 0.14, "PBEsol": 0.15}, "agreement_between_methods": "The three methods agree on the sign. They span 0.01 eV, or 7% of their mean size.", "parts_in_r²SCAN_eV": {"initial_state": 0.09, "screening": 0.05}, "alignment_and_images_included_in_r²SCAN_eV": -0.1, "reference_sites_in_r²SCAN": [{"neighbours": "6 O at 1.86 to 2.18 Å", "Bader_charge_e": 2.47}]}, {"line": "O 1s", "atom": "O7", "which": "the O whose bonds the defect changes most, or one of several such, which is on or near a site of its own, 1.8 Å from the nearest part of the defect", "neighbours_in_r²SCAN": "1 Ge at 1.83 Å and 3 Zr at 2.26 to 2.44 Å", "Bader_charge_in_r²SCAN_e": -1.33, "against": "the line of O on the same kind of site in the perfect crystal", "shift_eV": {"r²SCAN": 0.55, "HSE06": 0.55, "PBEsol": 0.5}, "shift_from_the_mean_line_of_all_its_sites_eV": {"r²SCAN": 0.77, "HSE06": 0.8, "PBEsol": 0.73}, "agreement_between_methods": "The three methods agree on the sign. They span 0.05 eV, or 9% of their mean size.", "parts_in_r²SCAN_eV": {"initial_state": 0.49, "screening": 0.06}, "alignment_and_images_included_in_r²SCAN_eV": -0.19, "reference_sites_in_r²SCAN": [{"is_this_atom's": true, "share": 0.5, "neighbours": "4 Zr at 2.15 to 2.27 Å", "Bader_charge_e": -1.36, "shift_from_the_mean_eV": 0.22}, {"share": 0.5, "neighbours": "3 Zr at 2.05 to 2.16 Å", "Bader_charge_e": -1.3, "shift_from_the_mean_eV": -0.22}]}], "structure_in_r²SCAN": {"shape": "One O lies between the sites, with 3 Zr at 2.03 to 2.34 Å, 1 F at 2.42 Å and 2 O at 2.43 to 2.57 Å. One F lies between the sites, with 3 Zr at 2.17 to 2.45 Å, 7 O at 2.39 to 2.77 Å and 1 Ge at 2.71 Å. One Ge lies on a 7-fold site of Zr, with 5 O at 1.81 to 2.28 Å. A 3-fold site of O is empty, 1.29 Å from the O, 1.29 Å from the F and 2.38 Å from the Ge. The empty site of O is of kind 2 of 2, which has 3 Zr at 2.05 to 2.16 Å in the perfect crystal.", "largest_force_eV_per_Å": 0.03, "triplet_above_the_closed_shell_at_this_structure_and_k_point_eV": 4.11, "nearest_and_most_shifted_atoms": {"columns": "atom, x, y and z (Å from the defect's middle), Bader charge (e), and initial-state shift (eV; F 1s, Ge 2p, O 1s and Zr 3d) from its own site in the perfect crystal, or for one of the defect's own atoms from its reference", "rows": ["O1 0.257 0.440 -1.532 -1.27 -0.92", "F2 -0.745 -1.026 0.111 -0.80 -1.51", "Ge3 0.588 0.608 1.806 +2.45 +0.09", "Zr4 -1.554 0.958 -0.782 +2.68 +0.02", "O5 -0.497 -0.675 2.473 -1.29 +0.23", "O6 -0.805 1.552 1.120 -1.30 +0.41", "O7 1.300 1.927 2.860 -1.33 +0.49", "O8 1.799 -0.275 0.731 -1.33 +0.41", "Zr9 0.940 -1.510 -1.161 +2.67 -0.11", "O10 1.848 -0.515 3.334 -1.34 -0.35", "Zr11 1.376 0.599 -3.586 +2.67 -0.14", "O12 -3.026 -0.473 0.558 -1.33 -0.36", "O13 0.470 -1.219 -3.292 -1.28 -0.35", "Zr14 -2.166 -1.907 1.898 +2.70 +0.24", "O15 -0.592 -2.825 -1.555 -1.28 -0.22", "O16 -0.753 2.794 -1.331 -1.29 -0.37", "O17 1.844 2.344 0.247 -1.31 -0.54"]}, "references": {"F_O(+1)": "One F lies on a 3-fold site of O, with 3 Zr at 2.17 to 2.30 Å and 6 O at 2.50 to 2.80 Å. The site of O that holds F is of kind 2 of 2, which has 3 Zr at 2.05 to 2.16 Å in the perfect crystal.", "Ge_Zr(0)": "One Ge lies on a 7-fold site of Zr, with 6 O at 1.86 to 2.18 Å."}, "primitive_cell_Å": ["5.1534 0.0000 -0.0098", "0.0000 5.2249 0.0000", "-0.8617 0.0000 5.2606"], "supercell_matrix": [[-1, -2, -1], [1, -2, 1], [-2, 1, 1]], "nearest_image_Å": 12.5}, "run_times": ["r²SCAN relaxation in VASP, with core levels and a triplet's single point, 3 runs (144 to 145 atoms): 1,202 to 1,751 s each on 16 vCPUs (AMD EPYC).", "r²SCAN relaxation of the perfect cell in VASP, with core levels (144 atoms): 244 s on 16 vCPUs (Intel Xeon).", "r²SCAN single point in VASP, and its Bader charges in critic2, 4 runs (144 to 145 atoms): 326 to 491 s each on 16 vCPUs (AMD EPYC, Intel Xeon).", "r²SCAN single points without a core hole and with each, in VASP, from a semilocal warm-up, 4 runs (144 to 145 atoms): 432 to 671 s each on 16 vCPUs (AMD EPYC, Intel Xeon).", "HSE06 single point without a core hole, in VASP, from a semilocal warm-up, 4 runs (144 to 145 atoms): 681 to 978 s each on 16 vCPUs (AMD EPYC, Intel Xeon).", "HSE06 single point with a core hole, in VASP, from a semilocal warm-up, 7 runs (144 to 145 atoms): 877 to 1,606 s each on 16 vCPUs (AMD EPYC, Intel Xeon).", "PBEsol single points without a core hole and with each, in VASP, from a semilocal warm-up, 4 runs (144 to 145 atoms): 218 to 521 s each on 16 vCPUs (AMD EPYC, Intel Xeon).", "PBEsol single point without a core hole, in VASP, from a semilocal warm-up (144 atoms): 203 s on 16 vCPUs (AMD EPYC)."]}